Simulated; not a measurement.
{"formula": "AuIBr", "space_group": "P-1", "property": "Mössbauer parameters", "of": {"nucleus": "197Au"}, "method": {"name": "r²SCAN+rVV10", "program": "dft", "known_error": "Those of linear gold(I) were 11 to 38% too small, and those of square-planar gold(III) up to 1.9 mm/s off, most of all where the measured one is near zero."}, "notes": ["Spin–orbit coupling is left out, which can move the gradients at and beside Au and I. In our tests it moved some heavy elements' by next to nothing, and Bi's in Bi₂Se₃ by over half."], "caution": "The crystal's structure or ground state is in some doubt; see the notes after the results.", "structure": {"cell": {"a": 4.333, "b": 6.595, "c": 6.879, "alpha": 81.84, "beta": 84.08, "gamma": 76.37}, "sites": [["Au", "2i", 0.256, 0.0058, 0.2475], ["I", "2i", 0.2731, 0.2793, 0.9253], ["Br", "2i", 0.2209, 0.7493, 0.5635]], "relaxed_in": "r²SCAN+rVV10", "starting_structure": "a guess, made by putting other elements into another crystal's structure, and relaxing or resizing it with learned potentials"}, "values": {"sites": {"Au": {"isomer_shift_mm_per_s": null, "quadrupole_splitting_mm_per_s": 1.4, "Vzz_1e21_V_per_m2": 12.0, "asymmetry": 0.78, "Vzz_axis": "at 89° to its shortest bond (to Br)"}}}, "ground_state": {"method": "r²SCAN+rVV10", "program": "dft", "energy_above_hull_meV_per_atom": 30, "magnetic_order": "none"}, "notes_on_the_results": {"notes": ["The parameters are for atoms at rest. Velocities are for the γ ray of 77.3 keV. The splitting has the sign of eQVzz, for the ground level's tabulated quadrupole moment Q of +547 mb (Stone, IAEA, INDC(NDS)-0833, 2021).", "At Au the isomer shift comes out as −1.25 mm/s.", "By Löwdin's projections in the DFT code, Au's d orbitals hold 9.63 electrons, and dxy + dx²−y² − (dxz + dyz)/2 − dz² is −0.27, with z along the axis of Vzz. These counts move charge from anions to cations, so they compare only between sites with like neighbours, and to about 0.03 electron. A positive imbalance makes Vzz more positive, but uneven p orbitals, which aren't counted, often outweigh it.", "The isomer shift is against a source in Pt, from the density at the nucleus by a straight line that is fitted to the measured shifts of 12 sites. It misses those by nearly a fifth of their range, so the shift isn't given as a value.", "The remaining notes are on the crystal's structure and ground state.", "In our runs, under 1% of the halogen-rich crystals that began from a measured structure were metals without moments. So the real crystal may distort, split its valences or take moments, and have a gap, though HSE06 seldom opened one in such a metal's own structure."]}, "run_times": {"this_property": ["r²SCAN+rVV10 single point with electric field gradients (6 atoms, 2,280 k-points): 3.1 min on 16 vCPUs (Intel Xeon).", "r²SCAN+rVV10 single point with electric field gradients on a coarser k-mesh as a check (6 atoms, 1,050 k-points): 2.0 min on 4 vCPUs (Intel Xeon).", "r²SCAN+rVV10 single point (6 atoms, 540 k-points): 10 s on 16 vCPUs (AMD EPYC).", "Together these used 61 vCPU-minutes."]}}